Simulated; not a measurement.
{"formula": "Cu2MgSiSe3S", "space_group": "Cm", "property": "lattice thermal conductivity", "of": {"temperature_K": 300}, "method": {"name": "the phonons' Boltzmann equation with three-phonon, four-phonon and isotope scattering, and wave-like tunnelling between branches, on forces from r²SCAN", "program": "The DFT code, phono3py 4.13 and FourPhonon 1.3, with our own scripts for the force constants", "known_error": "In our test of r²SCAN near 300 K on 44 crystals that are bonded in three dimensions, it lay typically 13% above single crystals' measured values and 50% above polycrystals', and one in ten was off by a factor of 2."}, "notes": ["Se and S are ordered here on sites with like surroundings, over which a real sample may mix them at random. The conductivity is the ordered model's. Scattering by disorder is left out, so the disordered alloy's may be several times lower, above all where it mixes unlike masses.", "The conductivity is a mean over directions, for the perfect lattice as it is at 0 K, whether or not that survives to this temperature.", "The force constants were fitted to the forces in 178 randomly displaced supercells, with Born charges found by perturbation theory with r²SCAN.", "The strongest bonds set the cubic forces' share, which says little of a loosely held atom.", "The carriers' medians are weighted by the heat that each mode carries, and that of the free path needn't be the product of the other two. These medians follow whichever modes still carry the heat, so more scattering can raise them.", "Branches are counted from the lowest at each wavevector.", "The phonons' mesh has 1,458 wavevectors, and a listed mode's share of the heat is that of all its equivalent wavevectors together. The modes nearest Γ also stand for the longer waves that the mesh misses, so their shares, and those of the lowest frequencies, depend on the mesh.", "Tunnelling between branches is in the conductivity, and is left out of the shares of the heat and of the medians.", "The grains' walls are taken to scatter every phonon. The values by axis within one grain have the bulk crystal's tunnelling.", "An element's sites are numbered in the order in which the structure lists them.", "Wavevectors q are in the reciprocal axes of the conventional cell. After ≡ comes the shortest equivalent one.", "The remaining notes are on the crystal's structure and ground state.", "r²SCAN puts Cu's and Ag's filled d levels too high, so such a compound's gap is typically 0.6 to 1.1 eV too narrow, and can close."], "values": {"conductivity_W_per_m_K": 4.6, "conductivity_by_axis_W_per_m_K": {"a": 4.9, "b": 4.5, "c": 4.7}, "principal_conductivities_W_per_m_K": [4.4, 4.5, 5.0], "isotopically_pure_conductivity_W_per_m_K": 4.6, "conductivity_in_100_nm_grains_W_per_m_K": 2.1, "conductivity_by_axis_within_one_100_nm_grain_W_per_m_K": {"a": 2.4, "b": 2.1, "c": 2.1}, "frequency_below_which_heat_is_carried_in_100_nm_grains_cm-1": {"50%": 44, "90%": 106}, "percent_of_heat_by_the_lowest_three_branches_in_100_nm_grains": 78, "lattice_thermal_diffusivity_mm2_per_s": 2.6, "isochoric_heat_capacity_MJ_per_m3_K": 1.79, "heat_carriers": {"median_free_path_nm": 150, "median_speed_km_per_s": 2.4, "median_lifetime_ps": 48, "percent_of_heat_capacity_that_carries_half_the_heat": 0.29}, "frequency_below_which_heat_is_carried_cm-1": {"50%": 31, "90%": 68}, "percent_of_heat_by_frequency_cm-1": {"0 to 20": 25, "20 to 40": 43, "40 to 60": 21, "60 to 80": 4, "80 to 100": 3, "100 to 120": 2, "over 120": 3}, "percent_of_heat_by_branch": {"1": 36, "2": 33, "3": 20, "4": 1, "5": 2, "6": 2, "7 to 24": 6}, "modes_that_carry_the_most_heat": [{"branch": 1, "at": "q = (1/9, 1/9, 0)", "equivalent_wavevectors": 4, "frequency_cm-1": 16, "speed_km_per_s": 2.7, "lifetime_ps": 200, "percent_of_heat": 3.5}, {"branch": 1, "at": "q = (1/9, 1/9, −1/9)", "equivalent_wavevectors": 4, "frequency_cm-1": 16, "speed_km_per_s": 2.6, "lifetime_ps": 210, "percent_of_heat": 3.3}, {"branch": 2, "at": "q = (1/9, 0, 0)", "equivalent_wavevectors": 2, "frequency_cm-1": 13, "speed_km_per_s": 2.4, "lifetime_ps": 290, "percent_of_heat": 2.4}, {"branch": 2, "at": "q = (1/9, 1/9, 0)", "equivalent_wavevectors": 4, "frequency_cm-1": 22, "speed_km_per_s": 2.8, "lifetime_ps": 120, "percent_of_heat": 2.3}, {"branch": 3, "at": "q = (1/9, 0, 0)", "equivalent_wavevectors": 2, "frequency_cm-1": 30, "speed_km_per_s": 4.9, "lifetime_ps": 65, "percent_of_heat": 2.3}, {"branch": 3, "at": "q = (0, 1/9, 0)", "equivalent_wavevectors": 2, "frequency_cm-1": 23, "speed_km_per_s": 4.9, "lifetime_ps": 83, "percent_of_heat": 2.3}, {"branch": 2, "at": "q = (0, 1/9, 0)", "equivalent_wavevectors": 2, "frequency_cm-1": 14, "speed_km_per_s": 3.0, "lifetime_ps": 210, "percent_of_heat": 2.2}, {"branch": 3, "at": "q = (1/9, 0, −1/9)", "equivalent_wavevectors": 2, "frequency_cm-1": 31, "speed_km_per_s": 5.0, "lifetime_ps": 54, "percent_of_heat": 2.0}], "heat_capacity_weighted_anharmonic_linewidth_percent_of_frequency": 2.5, "cubic_forces_at_classical_thermal_displacements_percent_of_harmonic": 20, "four_phonon_percent_of_heat_carrying_phonons_scattering": 13, "tunnelling_percent_of_conductivity": 2}, "structure": {"cell": {"a": 7.922, "b": 7.937, "c": 6.629, "beta": 126.18}, "sites": [["Cu", "4b", 0, 0.2359, 0], ["Mg", "2a", 0.4812, 0, 0.4739], ["Si", "2a", 0.9988, 0, 0.4828], ["Se", "2a", 0.6395, 0, 0.2252], ["Se", "4b", 0.1235, 0.2298, 0.7423], ["S", "2a", 0.0955, 0, 0.2384]], "relaxed_in": "r²SCAN", "starting_structure": "a calculated one from the Open Quantum Materials Database"}, "ground_state": {"method": "r²SCAN", "program": "dft", "energy_above_hull_meV_per_atom": 20, "magnetic_order": "none"}, "notes_on_the_results": {"notes": ["The direction of the lowest principal value lies 10° from the normal to a and b.", "The conductivity would be 15% higher without four-phonon scattering, and 1% lower in the relaxation-time approximation.", "Our own correction for the longest sound waves, which phono3py's mesh samples poorly, gives 17% of the conductivity.", "Tunnelling isn't calculated again for the mean values without four-phonon scattering, with one isotope of each element and in grains, but is held at 0.11 W/(m K).", "By the fitted force constants, the lowest optical mode at Γ is 65 cm⁻¹, with 49% of its kinetic energy on Se (41% on Se2), 38% on Cu and 11% on Mg; and the lowest mode of the waves that double the cell, at the zone-boundary point q = (1, 0, 0) ≡ (0, 1, 0), is 47 cm⁻¹, with 60% of its kinetic energy on Cu and 35% on Se (24% on Se2 and 12% on Se1).", "A separate calculation of its harmonic spectrum, by frozen waves, found no imaginary mode at its own wavevectors."]}, "run_times": {"this_property": ["Drawing of randomly displaced supercells: 1 s on 4 vCPUs (Intel Xeon).", "r²SCAN single point, 64 runs: from 12 s (40 atoms, 9 k-points) to 32 s (40 atoms, 24 k-points) on 16 vCPUs (AMD EPYC), summing to 18 min.", "r²SCAN single point, 118 runs: from 17 s (24 atoms, 12 k-points) to 46 s (40 atoms, 2×2×2 k-mesh) on 4 vCPUs (AMD EPYC), summing to 58 min.", "r²SCAN DFPT permittivity and Born charges with their ground state (8 atoms, 128 k-points, further k-points of its own for the field's response): 37 s on 16 vCPUs (AMD EPYC).", "phono3py and FourPhonon, phonon Boltzmann transport with three-phonon scattering and randomly sampled four-phonon processes, after a fit of force constants to given forces (8 atoms, 1,458 three-phonon q-points): 5.1 min on 16 vCPUs (Intel Xeon).", "Together these used 10 vCPU-hours."]}}